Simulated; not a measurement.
{"material": "amorphous Ge₃₃Te₄₇Se₂₀", "nominal_atomic_percent": {"Ge": 33.0, "Se": 20.0, "Te": 47.0}, "how_its_cells_were_made": "A learned potential (a NEP) cooled 6 melts of about 100 atoms (starting temperature 1200 K) at 0.7 K/ps, under 0.3 GPa, and another, PET-MAD, annealed them. VASP, in r²SCAN+rVV10 without spin, then relaxed each glass's atoms and volume at 0 K. The melts were cooled under a load, which was chosen to bring six trial glasses near their measured densities. So fast a quench leaves more disorder than a real glass has, and the composition may really crystallise or unmix.", "cell": "Number 3 of 6. One cell's values scatter about the glass's.", "atoms_in_the_cell": {"Ge": 33, "Se": 20, "Te": 47}, "structure": {"method": "A learned potential's quench, last relaxed in r²SCAN+rVV10 by our DFT code.", "cubic_cell_side_angstrom": 14.818, "positions_angstrom": {"Ge": [[4.6, 12.59, 0.2], [11.42, 11.95, 4.21], [13.64, 9.95, 1.58], [0.27, 14.66, 8.02], [6.61, 7.15, 3.84], [2.64, 2.07, 13.25], [9.76, 5.27, 5.08], [3.79, 0.22, 2.8], [14.39, 8.03, 7.98], [2.18, 5.93, 14.14], [8.21, 14.64, 0.2], [8.04, 8.59, 11.93], [5.44, 11.68, 4.17], [10.11, 2.3, 6.48], [2.75, 0.87, 5.05], [7.01, 11.05, 6.14], [10.95, 12.09, 0.17], [13.15, 11.44, 11.95], [13.16, 5.11, 8.61], [10.34, 6.61, 13.25], [10.81, 2.38, 0.97], [3.69, 12.87, 7.05], [2.29, 3.32, 2.44], [10.02, 13.18, 7.57], [8.7, 14.41, 4.27], [4.05, 14.08, 11.33], [1.37, 7.75, 10.79], [14.01, 3.7, 14.79], [5.06, 8.17, 10.36], [9.77, 13.36, 11.79], [9.95, 8.61, 2.43], [6.9, 0.65, 11.87], [8.36, 3.73, 3.62]], "Se": [[5.77, 9.15, 12.4], [10.84, 5.69, 0.69], [12.23, 4.52, 10.72], [4.36, 2.34, 1.8], [11.98, 13.39, 13.03], [5.31, 11.42, 7.92], [7.74, 13.44, 6.42], [6.41, 13.71, 10.41], [12.13, 2.62, 13.79], [6.21, 4.84, 3.59], [9.13, 0.88, 12.82], [14.46, 9.4, 9.9], [12.23, 7.06, 7.59], [0.46, 9.13, 6.1], [9.38, 4.57, 7.28], [2.6, 13.67, 1.28], [6.71, 8.4, 1.77], [9.25, 8.65, 13.95], [7.89, 1.9, 5.18], [4.33, 0.35, 6.76]], "Te": [[1.29, 8.33, 13.59], [5.34, 6.11, 7.2], [0.77, 4.19, 12.7], [13.34, 6.01, 1.12], [4.7, 9.85, 2.39], [12.72, 6.65, 12.12], [2.46, 3.46, 5.04], [0.4, 1.84, 1.38], [1.35, 9.49, 1.38], [13.52, 3.11, 7.0], [3.1, 11.62, 12.91], [0.29, 0.01, 5.4], [8.98, 7.78, 4.96], [2.98, 9.29, 9.37], [0.77, 0.43, 11.97], [8.69, 6.17, 11.19], [9.28, 0.92, 8.7], [11.37, 14.3, 5.44], [8.43, 12.1, 13.91], [0.53, 2.21, 9.03], [11.41, 10.54, 6.46], [11.68, 2.54, 3.46], [6.33, 2.97, 10.93], [4.65, 5.45, 13.55], [8.31, 3.19, 1.05], [12.48, 9.69, 14.08], [5.13, 0.29, 13.78], [0.92, 5.89, 8.72], [4.59, 7.98, 5.26], [11.29, 10.08, 10.15], [12.48, 8.47, 3.38], [2.88, 12.01, 4.73], [8.59, 10.53, 10.28], [13.58, 12.3, 2.71], [3.69, 2.16, 10.66], [14.03, 11.26, 6.81], [11.68, 0.93, 10.07], [10.68, 14.63, 1.5], [4.18, 5.75, 10.87], [1.97, 5.85, 1.93], [12.3, 5.0, 4.55], [6.15, 13.92, 2.87], [9.23, 11.25, 2.97], [12.92, 13.48, 9.08], [6.99, 7.87, 8.59], [0.71, 12.86, 13.45], [1.89, 12.83, 8.93]]}}, "density": {"method": "The volume that VASP's r²SCAN+rVV10 gave after the learned potential's quench.", "known_error": "It was about 4% under the measured density in 32 chalcogenide glasses and films.", "g_per_cm3": 5.09}, "thermal_conductivity": {"method": "Calculated by the harmonic theory of Allen and Feldman, in r²SCAN+rVV10 without spin, by our plane-wave PAW DFT code. That relaxed the cell's atoms again at its volume, to 0.003 eV/Å, and found its force constants by perturbation theory, at 300 eV and Γ. They were interpolated to 4×4×4 wavevectors, with the long-ranged forces of the Born charges. A mode's diffusivity sums its couplings to the others by the heat flux, and we gave that sum's delta function a Gaussian's standard deviation of 0.32 meV, which is four spacings of the lower half of the modes. The modes have Bose–Einstein statistics, and the structure is frozen at every temperature. Anharmonicity, the long free paths of sound waves, any electrons' heat and a film's interfaces are left out.", "known_error": "It usually reads low, and it failed its check on changes. For about 35 chalcogenide glasses and films at room temperature, it gave a median of about 0.75 of the measured value, and 0.6 to 1.15 for eight in ten. Most bulk selenides read about 0.7, as did Ge₂Sb₂Te₅, the best-measured film, while one laboratory's films and two Te-rich glasses mostly read high. It followed the changes among bulk Ge–Ga–Se glasses, but among like tellurides it did worse than assuming none. Other temperatures are unchecked, and many such glasses soften or crystallise below 600 K.", "at_300_k_w_per_m_k": 0.127, "along_x_y_and_z_at_300_k_w_per_m_k": [0.13, 0.131, 0.119], "by_temperature_w_per_m_k": {"100 K": 0.118, "150 K": 0.123, "200 K": 0.125, "250 K": 0.126, "300 K": 0.127, "400 K": 0.127, "500 K": 0.127, "600 K": 0.128}}, "dielectric_response": {"method": "Perturbation theory in r²SCAN+rVV10 by our DFT code, on one shifted k-point, with the ions' part from the harmonic modes at Γ. One soft mode can dominate that part in a cell.", "known_error": "These weren't checked against measurements, and defect levels in a quenched cell's gap can inflate them. In 99 chalcogenide cells the electronic constant was a median 6% above that of a method in VASP, and the static one 9%. In this cell, the program warned that the k-points may be too few for this response.", "electronic_dielectric_constant": 12.6, "static_dielectric_constant": 20.1, "mean_born_charges_e": {"Ge": 2.29, "Se": -1.72, "Te": -0.88}}, "run_times": ["r²SCAN+rVV10 relaxation, perturbation theory with a field and Allen–Feldman sums in our DFT code (100 atoms): 3,025 s on 16 vCPUs (AMD EPYC)."]}